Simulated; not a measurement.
{"fragment": "MoN", "formula": "MoN", "face": "β-Mo₂N(001)", "about": "Part of a network of reactions for the thermal atomic layer deposition of Mo2N on itself. The slab was cut from the crystal at rev-vdW-DF2's lattice (a = 4.244, c = 7.987 Å), and is 10.3 Å thick, with its lowest 67% of atoms held and Mo and N outermost. In rev-vdW-DF2 it had the lowest surface energy of 12 endings with the film's own formula, of 8 low-index faces that aren't polar, each in its smallest cell. In rev-vdW-DF2's tests of this slab with Cl, CO and an adatom, a finer k-mesh than the energies' moved an energy of adsorption by up to 0.03 eV (1.3%), a wider cell (where the site was the same) by 0.01 eV (0.4%), and more held layers by 0.01 eV (0.6%), where the percentages are of those energies' mean size. In rev-vdW-DF2 3.5% of the bulk crystal's phonon modes are imaginary, down to 125i cm⁻¹, so it may distort, though this slab didn't. By that functional's static energies this ending would take up more N wherever the film is stable, so a lone fragment here binds to a face that would probably be partly covered. Vibrations are taken on a rigid slab, so by the reduced mass the stretch of a bond to one of its N, other than H's, can be a quarter or more too low. The film is taken to be this form of the crystal, though it may grow in another, or be amorphous.", "method": "Plane-wave PAW DFT. rev-vdW-DF2 made the structures and vibrations, from starts that learned potentials proposed, and r²SCAN+rVV10, optB88-vdW and RPBE are single points on those structures. optB88-vdW is close kin to rev-vdW-DF2, so their agreement shows little, and RPBE has no dispersion, so it binds large fragments too weakly. A star marks what is adsorbed. Each fragment is alone in its cell on a clean face, where a film that grows is crowded and rough. Energies are electronic, with no zero-point energy unless they say so. The slab is Mo72N36, with its lowest 72 atoms held, in a cell of 1.08 nm² by 25 Å, with a dipole correction. Its k-mesh is 2×2 shifted for structures and 3×3 shifted for energies, which are extrapolated from a Gaussian smearing of 0.2 eV. Each energy had a search for lower electronic states. rev-vdW-DF2's also tested for a magnet, and the other methods have spin only where it found one. Free molecules and solids were relaxed in rev-vdW-DF2 too, in cells and meshes of their own, and each method has one cutoff for them and the slab. Atoms count as bonded within 1.22 times the sum of their covalent radii plus 0.1 Å, and hollows of different stacking aren't told apart. Wavenumbers are with the slab held still, so by the reduced mass the stretch of a bond to one of its atoms is too low, by up to about half where that atom is much the lighter.", "search": "The learned potential PET-MAD relaxed 40 starts, which were made by docking it at random sites. It then tried 16 changes to the lowest. Another learned potential relaxed 48 more starts. DFT relaxed 3 of the proposed structures.", "known_errors": ["Against 9 binding energies of H, O and small molecules on Ru, Rh and Ir, derived from measurements, the mean absolute error was 0.33 eV (29% of the mean size) in rev-vdW-DF2, 0.49 (43%) in r²SCAN+rVV10, 0.33 (29%) in optB88-vdW and 0.29 (25%) in RPBE. In rev-vdW-DF2, all of them were too strong. RPBE's error is mostly that of NH₃ and two alkanes, which it binds too weakly or not at all. In rev-vdW-DF2, 7 differences between them of over 0.2 eV (0.61 on average) were 25% off, and 100% had the right sign. So rev-vdW-DF2 missed our pass mark (0.2 eV and 25%, with differences under 50% off and 85% right in sign). Trends between faces are barely tested. No measured case had a halogen, a precursor or a large ligand, or was on Mo or a compound.", "In all 26 whole reactions that were checked against tabulated enthalpies (of metal halides, carbonyls and RuO₄), all four methods put the way from the gaseous precursor to the film too far uphill, by a mean 1.6 to 1.9 eV a molecule (47% to 57% of the mean size). Their spread doesn't show this error, and how it's shared among the steps is unknown.", "A random 75 early fragments were searched again, about three times as hard and from another seed. In rev-vdW-DF2 that found a state over 0.1 eV lower (3% of a mean formation energy) in 6 of them, by at most 0.8 eV. The larger ones among them had had about 50 to 65 starts on PET-MAD, where later ones have 112."], "formation_energy_eV": {"reaction": "Mo(solid) + NH3(g) → MoN* + 1.5 H2(g)", "rev-vdW-DF2": 1.34, "r²SCAN+rVV10": 1.53, "optB88-vdW": 1.19, "RPBE": 1.8, "range": "0.61 eV, 42% of their mean size (0.34 eV without RPBE)", "signs": "agree"}, "in_rev-vdW-DF2": {"bonded": "Mo to 4 Mo; N to 2 Mo", "bonds_to_the_slab_Å": {"Mo1–Mo(s)": [2.43, 2.49, 3.07, 3.18], "N2–Mo(s)": [2.08, 2.1]}, "own_bonds_Å": {"Mo1–N2": 1.82}, "bader_charge_e": -0.57, "bader_charges_e": {"Mo1": 0.59, "N2": -1.15}, "work_function_eV": {"clean": 4.15, "with_it": 4.05}, "d_band_centre_of_the_bonded_atoms_when_clean_eV": -0.3, "largest_move_of_a_slab_atom_Å": 0.2, "wavenumbers_cm-1": "113 146 181 329 433 718", "poses_and_their_eV_above_it_on_the_structures_mesh": [["Mo to 4 Mo; N to 2 Mo", 0.0], ["Mo to 4 Mo; N to 1 Mo", 0.07]], "structure_Å": "Mo1 0.00 0.00 1.52; N2 -1.81 -0.05 1.30; Mo(s) 0.71 1.45 -0.30; Mo(s) -2.24 -1.44 -0.21; Mo(s) -2.17 1.36 -0.19; Mo(s) 0.66 -1.65 -0.22"}, "run_times": ["a search for a fragment's poses with the learned potential PET-MAD (110 atoms): 201 s on 16 vCPUs (AMD EPYC).", "relaxations with a learned potential, and not DFT (110 atoms): 8 s on one shared H100.", "rev-vdW-DF2 relaxation of a slab, 4 runs (108 to 110 atoms): 56 to 221 s each on 16 vCPUs (AMD EPYC, Intel Xeon).", "rev-vdW-DF2 single point on a slab, with a search for lower electronic states, 4 runs (108 to 110 atoms): 35 to 1,387 s each on 16 vCPUs (AMD EPYC, Intel Xeon).", "r²SCAN+rVV10 single point on a slab, with a search for lower electronic states, 2 runs (108 to 110 atoms): 332 to 432 s each on 16 vCPUs (Intel Xeon).", "optB88-vdW single point on a slab, with a search for lower electronic states, 2 runs (108 to 110 atoms): 247 to 271 s each on 16 vCPUs (Intel Xeon).", "RPBE single point on a slab, with a search for lower electronic states, 2 runs (108 to 110 atoms): 135 to 180 s each on 16 vCPUs (Intel Xeon).", "rev-vdW-DF2 force constants of an adsorbate by finite differences in the DFT code (110 atoms): 302 s on 16 vCPUs (Intel Xeon)."]}